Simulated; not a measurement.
{"series": "A free film of Hf0.5Zr0.5O2, 6 layers of cations thick, with 4 in each, at its crystal's own lattice, doped with 1 × (2 Sc for Hf and 1 O vacancy) in the cell", "what_changes": "the phase and its face", "about": "These values are gathered from the members' own records, and the series may have further members that aren't given here. A pair of members is compared in the methods that have both. The methods disagree on it if two put it in opposite orders, each by more than any stated margin, and it's otherwise too close to tell if one is within that margin. Signs are counted likewise. A percentage is null where the mean size is within the margin. Agreement between methods doesn't show that they're right.", "quantities": [{"quantity": "the segregation energy from the middle to the top layer, in eV for each atom of the first-named dopant", "methods_and_checks": ["Single points, in VASP unless another code is named, on r²SCAN+rVV10 structures that the learned potential PET-MAD searched, at 0 K with static nuclei. One-shot HSE06 is HSE06's energy and levels on r²SCAN+rVV10's orbitals, without self-consistency. Each member is in the lowest form that was found to keep its phase and its dopants' depth, and their sites in those needn't be alike. r²SCAN+rVV10's segregation energies, against 4 estimated from annealed surfaces (Y in ZrO2 and Al2O3, Ca in MgO and Mg in Al2O3): 143% off on average (our mark is 50%), and 3 are too large in size; 4 of 4 have the right sign. This missed our marks. Their trends across dopants, and the solution energies, are unchecked. A search with twice the effort, from another seed, found a lower form, by over 0.05 eV a cell, in 3 of 35 of the dopants' depths that keep their phase. The largest gain was 1.05 eV a cell, or 70% of their mean solution energy."], "members": [{"member": "monoclinic (P2₁/c), (-111)", "note": "Its record lists doubts. With the dopants in the second layer, the O vacancy has ended at or partly at the top face, so the values there include its own segregation.", "r²SCAN+rVV10": -0.76, "r²SCAN": -0.673, "PBEsol": -0.638, "LDA": -0.726, "one-shot HSE06": -0.616}, {"member": "monoclinic (P2₁/c), (001)", "note": "Its record lists doubts. With the dopants in the second layer, the O vacancy has ended at or partly at the top face, so the values there include its own segregation.", "r²SCAN+rVV10": -0.805, "r²SCAN": -0.784, "PBEsol": -0.821, "LDA": -0.904, "one-shot HSE06": -0.818}, {"member": "polar orthorhombic (Pca2₁), (001), with 2 × (OH⁻ added on the polarisation's positive face and H⁺ added on its negative one)", "note": "Its record lists doubts. With the dopants in the middle, the bonds of a face's layer change by 0.48 Å, though the film passes our mark, so the values that count from it include that rearrangement. Its top is the polarisation's negative face.", "r²SCAN+rVV10": -0.483, "r²SCAN": -0.377, "PBEsol": -0.399, "LDA": -0.571, "one-shot HSE06": -0.335}, {"member": "polar orthorhombic (Pca2₁), (100)", "note": "Its record lists doubts. With the dopants in the middle, the bonds of a face's layer change by 0.34 Å, though the film passes our mark, so the values that count from it include that rearrangement.", "r²SCAN+rVV10": -0.655, "r²SCAN": -0.597, "PBEsol": -0.623, "LDA": -0.707, "one-shot HSE06": -0.58}, {"member": "tetragonal (P4₂/nmc), (101)", "note": "Its record lists doubts. With the dopants in the middle, the bonds of a face's layer change by 0.36 Å, though the film passes our mark, so the values that count from it include that rearrangement.", "r²SCAN+rVV10": -0.518, "r²SCAN": -0.492, "PBEsol": -0.476, "LDA": -0.493, "one-shot HSE06": -0.497}], "agreement": {"margin": 0.03, "all methods": {"on_each_member's_sign": {"agree": 5, "disagree": 0}, "on_each_pair's_order": {"agree": 8, "disagree": 1, "too_close_to_tell": 1}}, "r²SCAN against r²SCAN+rVV10": {"on_each_member's_sign": {"agree": 5, "disagree": 0}, "on_each_pair's_order": {"agree": 10, "disagree": 0}, "mean_difference": 0.0596, "mean_absolute_difference_as_percent_of_the_mean_size": 9.3, "mean_absolute_difference_in_changes_between_members_as_percent_of_their_mean_size": 26.1}, "PBEsol against r²SCAN+rVV10": {"on_each_member's_sign": {"agree": 5, "disagree": 0}, "on_each_pair's_order": {"agree": 9, "disagree": 0, "too_close_to_tell": 1}, "mean_difference": 0.0528, "mean_absolute_difference_as_percent_of_the_mean_size": 9.2, "mean_absolute_difference_in_changes_between_members_as_percent_of_their_mean_size": 37.0}, "LDA against r²SCAN+rVV10": {"on_each_member's_sign": {"agree": 5, "disagree": 0}, "on_each_pair's_order": {"agree": 8, "disagree": 1, "too_close_to_tell": 1}, "mean_difference": -0.036, "mean_absolute_difference_as_percent_of_the_mean_size": 9.3, "mean_absolute_difference_in_changes_between_members_as_percent_of_their_mean_size": 42.8}, "one-shot HSE06 against r²SCAN+rVV10": {"on_each_member's_sign": {"agree": 5, "disagree": 0}, "on_each_pair's_order": {"agree": 10, "disagree": 0}, "mean_difference": 0.075, "mean_absolute_difference_as_percent_of_the_mean_size": 12.4, "mean_absolute_difference_in_changes_between_members_as_percent_of_their_mean_size": 50.2}}}, {"quantity": "the segregation energy from the middle to the second layer, in eV for each atom of the first-named dopant", "methods_and_checks": ["Single points, in VASP unless another code is named, on r²SCAN+rVV10 structures that the learned potential PET-MAD searched, at 0 K with static nuclei. One-shot HSE06 is HSE06's energy and levels on r²SCAN+rVV10's orbitals, without self-consistency. Each member is in the lowest form that was found to keep its phase and its dopants' depth, and their sites in those needn't be alike. r²SCAN+rVV10's segregation energies, against 4 estimated from annealed surfaces (Y in ZrO2 and Al2O3, Ca in MgO and Mg in Al2O3): 143% off on average (our mark is 50%), and 3 are too large in size; 4 of 4 have the right sign. This missed our marks. Their trends across dopants, and the solution energies, are unchecked. A search with twice the effort, from another seed, found a lower form, by over 0.05 eV a cell, in 3 of 35 of the dopants' depths that keep their phase. The largest gain was 1.05 eV a cell, or 70% of their mean solution energy."], "members": [{"member": "monoclinic (P2₁/c), (-111)", "note": "Its record lists doubts. With the dopants in the second layer, the O vacancy has ended at or partly at the top face, so the values there include its own segregation.", "r²SCAN+rVV10": -0.368, "r²SCAN": -0.292, "PBEsol": -0.291, "LDA": -0.402, "one-shot HSE06": -0.283}, {"member": "monoclinic (P2₁/c), (001)", "note": "Its record lists doubts. With the dopants in the second layer, the O vacancy has ended at or partly at the top face, so the values there include its own segregation.", "r²SCAN+rVV10": -0.31, "r²SCAN": -0.326, "PBEsol": -0.356, "LDA": -0.39, "one-shot HSE06": -0.438}, {"member": "polar orthorhombic (Pca2₁), (100)", "note": "Its record lists doubts. With the dopants in the middle, the bonds of a face's layer change by 0.34 Å, though the film passes our mark, so the values that count from it include that rearrangement.", "r²SCAN+rVV10": -0.175, "r²SCAN": -0.143, "PBEsol": -0.196, "LDA": -0.233, "one-shot HSE06": -0.181}, {"member": "tetragonal (P4₂/nmc), (101)", "note": "Its record lists doubts. With the dopants in the middle, the bonds of a face's layer change by 0.36 Å, though the film passes our mark, so the values that count from it include that rearrangement.", "r²SCAN+rVV10": -0.505, "r²SCAN": -0.498, "PBEsol": -0.483, "LDA": -0.513, "one-shot HSE06": -0.518}], "agreement": {"margin": 0.03, "all methods": {"on_each_member's_sign": {"agree": 4, "disagree": 0}, "on_each_pair's_order": {"agree": 5, "disagree": 1}}, "r²SCAN against r²SCAN+rVV10": {"on_each_member's_sign": {"agree": 4, "disagree": 0}, "on_each_pair's_order": {"agree": 5, "disagree": 1}, "mean_difference": 0.0248, "mean_absolute_difference_as_percent_of_the_mean_size": 9.6, "mean_absolute_difference_in_changes_between_members_as_percent_of_their_mean_size": 28.7}, "PBEsol against r²SCAN+rVV10": {"on_each_member's_sign": {"agree": 4, "disagree": 0}, "on_each_pair's_order": {"agree": 5, "disagree": 1}, "mean_difference": 0.008, "mean_absolute_difference_as_percent_of_the_mean_size": 12.2, "mean_absolute_difference_in_changes_between_members_as_percent_of_their_mean_size": 39.3}, "LDA against r²SCAN+rVV10": {"on_each_member's_sign": {"agree": 4, "disagree": 0}, "on_each_pair's_order": {"agree": 5, "disagree": 0, "too_close_to_tell": 1}, "mean_difference": -0.045, "mean_absolute_difference_as_percent_of_the_mean_size": 13.3, "mean_absolute_difference_in_changes_between_members_as_percent_of_their_mean_size": 22.9}, "one-shot HSE06 against r²SCAN+rVV10": {"on_each_member's_sign": {"agree": 4, "disagree": 0}, "on_each_pair's_order": {"agree": 5, "disagree": 1}, "mean_difference": -0.0155, "mean_absolute_difference_as_percent_of_the_mean_size": 17.1, "mean_absolute_difference_in_changes_between_members_as_percent_of_their_mean_size": 61.6}}}, {"quantity": "the segregation energy from the second to the top layer, in eV for each atom of the first-named dopant", "methods_and_checks": ["Single points, in VASP unless another code is named, on r²SCAN+rVV10 structures that the learned potential PET-MAD searched, at 0 K with static nuclei. One-shot HSE06 is HSE06's energy and levels on r²SCAN+rVV10's orbitals, without self-consistency. Each member is in the lowest form that was found to keep its phase and its dopants' depth, and their sites in those needn't be alike. r²SCAN+rVV10's segregation energies, against 4 estimated from annealed surfaces (Y in ZrO2 and Al2O3, Ca in MgO and Mg in Al2O3): 143% off on average (our mark is 50%), and 3 are too large in size; 4 of 4 have the right sign. This missed our marks. Their trends across dopants, and the solution energies, are unchecked. A search with twice the effort, from another seed, found a lower form, by over 0.05 eV a cell, in 3 of 35 of the dopants' depths that keep their phase. The largest gain was 1.05 eV a cell, or 70% of their mean solution energy."], "members": [{"member": "monoclinic (P2₁/c), (-111)", "note": "Its record lists doubts. With the dopants in the second layer, the O vacancy has ended at or partly at the top face, so the values there include its own segregation.", "r²SCAN+rVV10": -0.392, "r²SCAN": -0.381, "PBEsol": -0.347, "LDA": -0.323, "one-shot HSE06": -0.332}, {"member": "monoclinic (P2₁/c), (001)", "note": "Its record lists doubts. With the dopants in the second layer, the O vacancy has ended at or partly at the top face, so the values there include its own segregation.", "r²SCAN+rVV10": -0.495, "r²SCAN": -0.457, "PBEsol": -0.465, "LDA": -0.514, "one-shot HSE06": -0.381}, {"member": "polar orthorhombic (Pca2₁), (100)", "note": "Its record lists doubts. With the dopants in the middle, the bonds of a face's layer change by 0.34 Å, though the film passes our mark, so the values that count from it include that rearrangement.", "r²SCAN+rVV10": -0.48, "r²SCAN": -0.454, "PBEsol": -0.426, "LDA": -0.474, "one-shot HSE06": -0.399}, {"member": "tetragonal (P4₂/nmc), (101)", "note": "Its record lists doubts. With the dopants in the middle, the bonds of a face's layer change by 0.36 Å, though the film passes our mark, so the values that count from it include that rearrangement.", "r²SCAN+rVV10": -0.012, "r²SCAN": 0.007, "PBEsol": 0.007, "LDA": 0.021, "one-shot HSE06": 0.021}], "agreement": {"margin": 0.03, "all methods": {"on_each_member's_sign": {"agree": 3, "disagree": 0, "too_close_to_tell": 1}, "on_each_pair's_order": {"agree": 5, "disagree": 0, "too_close_to_tell": 1}}, "r²SCAN against r²SCAN+rVV10": {"on_each_member's_sign": {"agree": 3, "disagree": 0, "too_close_to_tell": 1}, "on_each_pair's_order": {"agree": 5, "disagree": 0, "too_close_to_tell": 1}, "mean_difference": 0.0235, "mean_absolute_difference_as_percent_of_the_mean_size": 6.8, "mean_absolute_difference_in_changes_between_members_as_percent_of_their_mean_size": 5.7}, "PBEsol against r²SCAN+rVV10": {"on_each_member's_sign": {"agree": 3, "disagree": 0, "too_close_to_tell": 1}, "on_each_pair's_order": {"agree": 5, "disagree": 0, "too_close_to_tell": 1}, "mean_difference": 0.037, "mean_absolute_difference_as_percent_of_the_mean_size": 10.7, "mean_absolute_difference_in_changes_between_members_as_percent_of_their_mean_size": 7.8}, "LDA against r²SCAN+rVV10": {"on_each_member's_sign": {"agree": 3, "disagree": 0, "too_close_to_tell": 1}, "on_each_pair's_order": {"agree": 5, "disagree": 0, "too_close_to_tell": 1}, "mean_difference": 0.0222, "mean_absolute_difference_as_percent_of_the_mean_size": 9.2, "mean_absolute_difference_in_changes_between_members_as_percent_of_their_mean_size": 18.9}, "one-shot HSE06 against r²SCAN+rVV10": {"on_each_member's_sign": {"agree": 3, "disagree": 0, "too_close_to_tell": 1}, "on_each_pair's_order": {"agree": 5, "disagree": 0, "too_close_to_tell": 1}, "mean_difference": 0.072, "mean_absolute_difference_as_percent_of_the_mean_size": 20.9, "mean_absolute_difference_in_changes_between_members_as_percent_of_their_mean_size": 17.2}}}, {"quantity": "the solution energy in the middle, against the dopants' and the host's own compounds, in eV for each atom of the first-named dopant", "methods_and_checks": ["Single points, in VASP unless another code is named, on r²SCAN+rVV10 structures that the learned potential PET-MAD searched, at 0 K with static nuclei. One-shot HSE06 is HSE06's energy and levels on r²SCAN+rVV10's orbitals, without self-consistency. Each member is in the lowest form that was found to keep its phase and its dopants' depth, and their sites in those needn't be alike. r²SCAN+rVV10's segregation energies, against 4 estimated from annealed surfaces (Y in ZrO2 and Al2O3, Ca in MgO and Mg in Al2O3): 143% off on average (our mark is 50%), and 3 are too large in size; 4 of 4 have the right sign. This missed our marks. Their trends across dopants, and the solution energies, are unchecked. A search with twice the effort, from another seed, found a lower form, by over 0.05 eV a cell, in 3 of 35 of the dopants' depths that keep their phase. The largest gain was 1.05 eV a cell, or 70% of their mean solution energy."], "members": [{"member": "monoclinic (P2₁/c), (-111)", "note": "Its record lists doubts. With the dopants in the second layer, the O vacancy has ended at or partly at the top face, so the values there include its own segregation.", "r²SCAN+rVV10": 0.794, "r²SCAN": 0.731, "PBEsol": 0.704, "LDA": 0.79, "one-shot HSE06": 0.71}, {"member": "monoclinic (P2₁/c), (001)", "note": "Its record lists doubts. With the dopants in the second layer, the O vacancy has ended at or partly at the top face, so the values there include its own segregation.", "r²SCAN+rVV10": 0.631, "r²SCAN": 0.652, "PBEsol": 0.61, "LDA": 0.613, "one-shot HSE06": 0.7}, {"member": "polar orthorhombic (Pca2₁), (001), with 2 × (OH⁻ added on the polarisation's positive face and H⁺ added on its negative one)", "note": "Its record lists doubts. With the dopants in the middle, the bonds of a face's layer change by 0.48 Å, though the film passes our mark, so the values that count from it include that rearrangement. Its top is the polarisation's negative face.", "r²SCAN+rVV10": 0.192, "r²SCAN": 0.13, "PBEsol": 0.118, "LDA": 0.212, "one-shot HSE06": 0.1}, {"member": "polar orthorhombic (Pca2₁), (100)", "note": "Its record lists doubts. With the dopants in the middle, the bonds of a face's layer change by 0.34 Å, though the film passes our mark, so the values that count from it include that rearrangement.", "r²SCAN+rVV10": 0.61, "r²SCAN": 0.585, "PBEsol": 0.511, "LDA": 0.505, "one-shot HSE06": 0.574}, {"member": "tetragonal (P4₂/nmc), (101)", "note": "Its record lists doubts. With the dopants in the middle, the bonds of a face's layer change by 0.36 Å, though the film passes our mark, so the values that count from it include that rearrangement.", "r²SCAN+rVV10": 0.381, "r²SCAN": 0.329, "PBEsol": 0.349, "LDA": 0.442, "one-shot HSE06": 0.325}], "agreement": {"margin": 0.03, "all methods": {"on_each_member's_sign": {"agree": 5, "disagree": 0}, "on_each_pair's_order": {"agree": 8, "disagree": 0, "too_close_to_tell": 2}}, "r²SCAN against r²SCAN+rVV10": {"on_each_member's_sign": {"agree": 5, "disagree": 0}, "on_each_pair's_order": {"agree": 9, "disagree": 0, "too_close_to_tell": 1}, "mean_difference": -0.0362, "mean_absolute_difference_as_percent_of_the_mean_size": 8.6, "mean_absolute_difference_in_changes_between_members_as_percent_of_their_mean_size": 14.1}, "PBEsol against r²SCAN+rVV10": {"on_each_member's_sign": {"agree": 5, "disagree": 0}, "on_each_pair's_order": {"agree": 9, "disagree": 0, "too_close_to_tell": 1}, "mean_difference": -0.0632, "mean_absolute_difference_as_percent_of_the_mean_size": 12.1, "mean_absolute_difference_in_changes_between_members_as_percent_of_their_mean_size": 14.7}, "LDA against r²SCAN+rVV10": {"on_each_member's_sign": {"agree": 5, "disagree": 0}, "on_each_pair's_order": {"agree": 9, "disagree": 0, "too_close_to_tell": 1}, "mean_difference": -0.0092, "mean_absolute_difference_as_percent_of_the_mean_size": 8.0, "mean_absolute_difference_in_changes_between_members_as_percent_of_their_mean_size": 25.4}, "one-shot HSE06 against r²SCAN+rVV10": {"on_each_member's_sign": {"agree": 5, "disagree": 0}, "on_each_pair's_order": {"agree": 8, "disagree": 0, "too_close_to_tell": 2}, "mean_difference": -0.0398, "mean_absolute_difference_as_percent_of_the_mean_size": 12.9, "mean_absolute_difference_in_changes_between_members_as_percent_of_their_mean_size": 25.4}}}, {"quantity": "the solution energy in the top layer, against the dopants' and the host's own compounds, in eV for each atom of the first-named dopant", "methods_and_checks": ["Single points, in VASP unless another code is named, on r²SCAN+rVV10 structures that the learned potential PET-MAD searched, at 0 K with static nuclei. One-shot HSE06 is HSE06's energy and levels on r²SCAN+rVV10's orbitals, without self-consistency. Each member is in the lowest form that was found to keep its phase and its dopants' depth, and their sites in those needn't be alike. r²SCAN+rVV10's segregation energies, against 4 estimated from annealed surfaces (Y in ZrO2 and Al2O3, Ca in MgO and Mg in Al2O3): 143% off on average (our mark is 50%), and 3 are too large in size; 4 of 4 have the right sign. This missed our marks. Their trends across dopants, and the solution energies, are unchecked. A search with twice the effort, from another seed, found a lower form, by over 0.05 eV a cell, in 3 of 35 of the dopants' depths that keep their phase. The largest gain was 1.05 eV a cell, or 70% of their mean solution energy."], "members": [{"member": "monoclinic (P2₁/c), (-111)", "note": "Its record lists doubts. With the dopants in the second layer, the O vacancy has ended at or partly at the top face, so the values there include its own segregation.", "r²SCAN+rVV10": 0.033, "r²SCAN": 0.058, "PBEsol": 0.066, "LDA": 0.064, "one-shot HSE06": 0.094}, {"member": "monoclinic (P2₁/c), (001)", "note": "Its record lists doubts. With the dopants in the second layer, the O vacancy has ended at or partly at the top face, so the values there include its own segregation.", "r²SCAN+rVV10": -0.174, "r²SCAN": -0.132, "PBEsol": -0.211, "LDA": -0.291, "one-shot HSE06": -0.118}, {"member": "polar orthorhombic (Pca2₁), (001), with 2 × (OH⁻ added on the polarisation's positive face and H⁺ added on its negative one)", "note": "Its record lists doubts. With the dopants in the middle, the bonds of a face's layer change by 0.48 Å, though the film passes our mark, so the values that count from it include that rearrangement. Its top is the polarisation's negative face.", "r²SCAN+rVV10": -0.291, "r²SCAN": -0.247, "PBEsol": -0.281, "LDA": -0.359, "one-shot HSE06": -0.235}, {"member": "polar orthorhombic (Pca2₁), (100)", "note": "Its record lists doubts. With the dopants in the middle, the bonds of a face's layer change by 0.34 Å, though the film passes our mark, so the values that count from it include that rearrangement.", "r²SCAN+rVV10": -0.044, "r²SCAN": -0.011, "PBEsol": -0.112, "LDA": -0.202, "one-shot HSE06": -0.006}, {"member": "tetragonal (P4₂/nmc), (101)", "note": "Its record lists doubts. With the dopants in the middle, the bonds of a face's layer change by 0.36 Å, though the film passes our mark, so the values that count from it include that rearrangement.", "r²SCAN+rVV10": -0.137, "r²SCAN": -0.163, "PBEsol": -0.127, "LDA": -0.051, "one-shot HSE06": -0.172}], "agreement": {"margin": 0.03, "all methods": {"on_each_member's_sign": {"agree": 4, "disagree": 0, "too_close_to_tell": 1}, "on_each_pair's_order": {"agree": 8, "disagree": 2}}, "r²SCAN against r²SCAN+rVV10": {"on_each_member's_sign": {"agree": 4, "disagree": 0, "too_close_to_tell": 1}, "on_each_pair's_order": {"agree": 9, "disagree": 1}, "mean_difference": 0.0236, "mean_absolute_difference_as_percent_of_the_mean_size": 25.0, "mean_absolute_difference_in_changes_between_members_as_percent_of_their_mean_size": 20.2}, "PBEsol against r²SCAN+rVV10": {"on_each_member's_sign": {"agree": 5, "disagree": 0}, "on_each_pair's_order": {"agree": 9, "disagree": 0, "too_close_to_tell": 1}, "mean_difference": -0.0104, "mean_absolute_difference_as_percent_of_the_mean_size": 23.3, "mean_absolute_difference_in_changes_between_members_as_percent_of_their_mean_size": 32.0}, "LDA against r²SCAN+rVV10": {"on_each_member's_sign": {"agree": 5, "disagree": 0}, "on_each_pair's_order": {"agree": 9, "disagree": 1}, "mean_difference": -0.0452, "mean_absolute_difference_as_percent_of_the_mean_size": 67.7, "mean_absolute_difference_in_changes_between_members_as_percent_of_their_mean_size": 81.7}, "one-shot HSE06 against r²SCAN+rVV10": {"on_each_member's_sign": {"agree": 4, "disagree": 0, "too_close_to_tell": 1}, "on_each_pair's_order": {"agree": 9, "disagree": 1}, "mean_difference": 0.0352, "mean_absolute_difference_as_percent_of_the_mean_size": 36.2, "mean_absolute_difference_in_changes_between_members_as_percent_of_their_mean_size": 27.0}}}, {"quantity": "the change in the top's vacuum level over the bottom's, with the dopants in the top layer, in eV", "methods_and_checks": [{"for": ["monoclinic (P2₁/c), (-111)", "monoclinic (P2₁/c), (001)", "polar orthorhombic (Pca2₁), (100)", "tetragonal (P4₂/nmc), (101)"], "about": "Single points, in VASP unless another code is named, on r²SCAN+rVV10 structures that the learned potential PET-MAD searched, at 0 K with static nuclei. One-shot HSE06 is HSE06's energy and levels on r²SCAN+rVV10's orbitals, without self-consistency. Each member is in the lowest form that was found to keep its phase and its dopants' depth, and their sites in those needn't be alike. It hasn't been checked against measurements. A search with twice the effort, from another seed, found a lower form, by over 0.05 eV a cell, in 3 of 35 of the dopants' depths that keep their phase. The largest gain was 1.05 eV a cell, or 70% of their mean solution energy. A doped film often has several nearly tied forms, and which is lowest can change the vacuum's step by 1 eV, or as much as its whole size."}, {"for": ["polar orthorhombic (Pca2₁), (001), with 2 × (OH⁻ added on the polarisation's positive face and H⁺ added on its negative one)"], "about": "Single points, in VASP unless another code is named, on r²SCAN+rVV10 structures that the learned potential PET-MAD searched, at 0 K with static nuclei. One-shot HSE06 is HSE06's energy and levels on r²SCAN+rVV10's orbitals, without self-consistency. Each member is in the lowest form that was found to keep its phase and its dopants' depth, and their sites in those needn't be alike. It hasn't been checked against measurements. A search with twice the effort, from another seed, found a lower form, by over 0.05 eV a cell, in 3 of 35 of the dopants' depths that keep their phase. The largest gain was 1.05 eV a cell, or 70% of their mean solution energy. With hydrogen on the faces, the levels depend on which of several nearly tied arrangements is lowest. In 33 of our first 94 watered films with several forms, those within 0.1 eV of each other differed by over 0.5 eV in the vacuum's step, and by up to 1.9 eV, or 30% of an ionisation energy. A doped film often has several nearly tied forms, and which is lowest can change the vacuum's step by 1 eV, or as much as its whole size."}], "members": [{"member": "monoclinic (P2₁/c), (-111)", "note": "Its record lists doubts. With the dopants in the second layer, the O vacancy has ended at or partly at the top face, so the values there include its own segregation.", "r²SCAN+rVV10": -0.82, "r²SCAN": -0.82, "PBEsol": -0.78, "LDA": -0.78}, {"member": "monoclinic (P2₁/c), (001)", "note": "Its record lists doubts. With the dopants in the second layer, the O vacancy has ended at or partly at the top face, so the values there include its own segregation. "}, {"member": "polar orthorhombic (Pca2₁), (001), with 2 × (OH⁻ added on the polarisation's positive face and H⁺ added on its negative one)", "note": "Its record lists doubts. With the dopants in the middle, the bonds of a face's layer change by 0.48 Å, though the film passes our mark, so the values that count from it include that rearrangement. Its top is the polarisation's negative face.", "r²SCAN+rVV10": -0.07, "r²SCAN": -0.07, "PBEsol": -0.06, "LDA": -0.04}, {"member": "polar orthorhombic (Pca2₁), (100)", "note": "Its record lists doubts. With the dopants in the middle, the bonds of a face's layer change by 0.34 Å, though the film passes our mark, so the values that count from it include that rearrangement.", "r²SCAN+rVV10": -0.42, "r²SCAN": -0.43, "PBEsol": -0.42, "LDA": -0.41}, {"member": "tetragonal (P4₂/nmc), (101)", "note": "Its record lists doubts. With the dopants in the middle, the bonds of a face's layer change by 0.36 Å, though the film passes our mark, so the values that count from it include that rearrangement.", "r²SCAN+rVV10": -0.22, "r²SCAN": -0.22, "PBEsol": -0.24, "LDA": -0.24}]}]}